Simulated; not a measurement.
{"formula": "Mg2AuInSe4", "space_group": "I-42m", "property": "dielectric response", "method": {"name": "r²SCAN perturbation theory for the field, and r²SCAN+rVV10 finite displacements for the vibrations, at 0 K", "program": "dft", "known_error": "In our tests against measurements, in r²SCAN, electronic permittivities over 5, in transition metals' compounds, were typically 16% too high (12 crystals)."}, "notes": ["In our tests on crystals that have gaps under 1.5 eV and no Pb or Bi, the electronic permittivity was up to 40% off.", "The indices and the reflectance, at normal incidence, hold well below the gap and above the vibrations, and the polarisability is by Clausius and Mossotti's relation. A single permittivity is a mean over directions, and the single index and the reflectance follow from the mean electronic permittivity. The principal indices are listed lowest first, and the birefringence is their spread.", "Tensors have x along a and y in the plane of a and b, and a Born tensor is that of the atom at its site's listed position, with a row for each direction of the field.", "The listed frequencies are harmonic, at Γ and transverse, with each degenerate set given once, and a negative one is imaginary. Stability away from Γ wasn't calculated.", "The values leave out spin–orbit coupling."], "caution": "Some of these results are doubtful; see the notes after them.", "values": {"static_permittivity": null, "electronic_permittivity": 6.63, "ionic_permittivity": null, "refractive_index": 2.57, "principal_refractive_indices": [2.491, 2.616, 2.616], "birefringence": 0.124, "reflectance_below_the_gap": 0.194, "electronic_polarisability_Å3_per_formula_unit": 33.1, "static_permittivity_tensor": null, "electronic_permittivity_tensor": [[6.84, 0, 0], [0, 6.84, 0], [0, 0, 6.21]], "born_charges_e": [{"site": "Mg", "mean": 1.94, "tensor": [[1.82, 0.1, 0], [-0.1, 1.82, 0], [0, 0, 2.17]]}, {"site": "Au", "mean": 1.5, "tensor": [[1.59, 0, 0], [0, 1.59, 0], [0, 0, 1.32]]}, {"site": "In", "mean": 2.79, "tensor": [[2.96, 0, 0], [0, 2.96, 0], [0, 0, 2.46]]}, {"site": "Se", "mean": -2.04, "tensor": [[-2.05, -0.17, 0.32], [-0.17, -2.05, 0.32], [0.09, 0.09, -2.03]]}], "infrared_active_frequencies_cm-1": [-13, 15, 78, 125, 134, 205, 215, 281, 283, 287], "permittivity_that_each_adds": null, "other_optical_frequencies_cm-1": [91, 164, 165, 186, 269], "highest_polar_longitudinal_frequency_cm-1": 316}, "structure": {"cell": {"a": 6.027, "c": 11.69}, "sites": [["Mg", "4d", 0, 0.5, 0.25], ["Au", "2a", 0, 0, 0], ["In", "2b", 0, 0, 0.5], ["Se", "8i", 0.2478, 0.2478, 0.3719]], "relaxed_in": "r²SCAN+rVV10", "starting_structure": "a calculated one from the Alexandria database"}, "ground_state": {"method": "r²SCAN+rVV10", "program": "dft", "energy_above_hull_meV_per_atom": 84, "magnetic_order": "none"}, "notes_on_the_results": {"notes": ["The least direct gap is only 1.09 eV in r²SCAN+rVV10, whose gaps are usually too narrow, so the electronic permittivity and the figures that grow with it may be too large. In our tests r²SCAN's ε∞ was 7% above measurement in GaAs, but 29% in Cu₂O, whose band edge has d states.", "The static permittivity is too unsure to count as a result. A polar vibration, at 13i cm⁻¹, is too near zero to tell whether the crystal would distort, since for such a vibration a real frequency under 20 cm⁻¹ can't be told from an imaginary one. From the electrons and the real vibrations alone, the static permittivity would be 9.32 in the plane of a and b and 9.84 along c, with a mean of 9.50. That leaves out a polar vibration that came out imaginary or at zero, so a real crystal's value may be far higher for a field along that vibration's dipole.", "The lowest optical vibration's kinetic energy is 53% Au, 35% Se and 10% Mg, and the highest one's 79% Mg and 21% Se.", "The remaining notes are on the crystal's structure and ground state.", "At its size, the gap in r²SCAN+rVV10 is typically 20 to 40% too narrow, by our tests, and can be under half the real one."]}, "run_times": {"this_property": ["r²SCAN+rVV10 finite-difference Γ-point phonons with their ground state, 2 runs (8 atoms): 62 s (5×5×5 k-mesh) and 2.2 min (432 k-points) on 16 vCPUs.", "r²SCAN DFPT permittivity and Born charges with their ground state (8 atoms, 5×5×5 k-mesh, 8×8×8 k-mesh for the density and further k-points of its own for the field's response): 1.9 min on 16 vCPUs (Intel Xeon).", "Together these used 82 vCPU-minutes."]}}